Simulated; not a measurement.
{"formula": "C12H32CuLi2O18", "space_group": "P1", "property": "refractive index and optical absorption", "method": {"name": "r²SCAN+rVV10 by independent particles, moved to HSE06's gap, without excitons, local fields, phonons or spin–orbit coupling", "program": "dft", "known_error": "We have no test on magnets, and in our tests on 54 other crystals with direct gaps over 1.2 eV, it missed the refractive index measured below the gap by 3% on average."}, "notes": ["In a magnet one shift for all transitions is crude, and those within an ion's own shell, which colour many such crystals, are missing.", "The onsets share the error of HSE06's gap. In our tests on nine magnetic oxides of copper, HSE06's gap was always wider than the measured one, by 1.4 eV on average.", "Coordinates of k are in the reciprocal axes of the conventional cell.", "The remaining notes are on the crystal's structure and ground state.", "r²SCAN binds monovalent Cu in oxides too weakly against divalent Cu and the metal, by about 0.1 eV for each Cu atom in our test against measurement. So it makes Cu₂O unstable against CuO and Cu, though the real one is stable.", "Without a U, the gap in r²SCAN+rVV10 of a compound with moments on an open d shell can be several times too narrow.", "r²SCAN+rVV10 can choose the wrong magnetic order, or give one to a crystal that really has none."], "caution": "The crystal's structure or ground state is in some doubt; see the notes after the results.", "structure": {"cell": {"a": 7.592, "b": 8.759, "c": 9.479, "alpha": 66.64, "beta": 85.88, "gamma": 63.63}, "sites": [["Li", "1a", 0.0021, -0.0008, -0.0043], ["Li", "1a", 0.2893, 0.153, 0.2692], ["Cu", "1a", 0.6446, 0.075, 0.1354], ["H", "1a", 0.1354, 0.7291, 0.3239], ["H", "1a", 0.0842, 0.2616, 0.4504], ["H", "1a", 0.1653, 0.0741, 0.7646], ["H", "1a", 0.1574, 0.4436, 0.9263], ["H", "1a", 0.1439, 0.6624, 0.6637], ["H", "1a", 0.2217, 0.7618, 0.7642], ["H", "1a", 0.2875, 0.1517, 0.5517], ["H", "1a", 0.2623, 0.5803, 0.0695], ["H", "1a", 0.3445, 0.9214, 0.144], ["H", "1a", 0.3543, 0.8282, 0.0298], ["H", "1a", 0.377, 0.2054, 0.7702], ["H", "1a", 0.3966, 0.3766, 0.4547], ["H", "1a", 0.478, 0.3235, 0.3122], ["H", "1a", 0.5134, 0.0074, 0.7796], ["H", "1a", 0.517, 0.6937, 0.4181], ["H", "1a", 0.6064, 0.7225, 0.8918], ["H", "1a", 0.6505, 0.8276, 0.5441], ["H", "1a", 0.6405, 0.4554, 0.1156], ["H", "1a", 0.6618, 0.3094, 0.7326], ["H", "1a", 0.6551, 0.689, 0.1592], ["H", "1a", 0.6975, 0.423, 0.3749], ["H", "1a", 0.7136, 0.1423, 0.5186], ["H", "1a", 0.7908, 0.446, 0.8632], ["H", "1a", 0.8013, 0.8424, 0.9417], ["H", "1a", 0.8092, 0.8891, 0.7589], ["H", "1a", 0.8638, 0.4436, 0.6045], ["H", "1a", 0.8866, 0.9677, 0.5071], ["H", "1a", 0.9473, 0.5522, 0.6898], ["H", "1a", 0.9413, 0.328, 0.2267], ["H", "1a", 0.9518, 0.2262, 0.121], ["H", "1a", 0.993, 0.0639, 0.6917], ["H", "1a", 1.0335, 0.5761, 0.1936], ["C", "1a", 0.2559, 0.636, 0.7479], ["C", "1a", 0.2865, 0.4692, 0.8998], ["C", "1a", 0.3753, 0.4671, 0.0412], ["C", "1a", 0.5555, 0.5049, 0.0044], ["C", "1a", 0.5672, 0.3929, 0.7938], ["C", "1a", 0.6131, 0.7563, 0.3571], ["C", "1a", 0.6899, 0.3872, 0.9194], ["C", "1a", 0.7424, 0.7493, 0.4788], ["C", "1a", 0.7439, 0.6435, 0.2673], ["C", "1a", 0.9036, 0.5556, 0.5808], ["C", "1a", 0.9189, 0.6886, 0.2218], ["C", "1a", 1.0108, 0.6971, 0.3561], ["O", "1a", 0.0297, 0.2657, 0.1658], ["O", "1a", 0.0372, 0.0731, 0.7806], ["O", "1a", 0.07, 0.5297, 0.4927], ["O", "1a", 0.2165, 0.1613, 0.4642], ["O", "1a", 0.2654, 0.891, 0.0909], ["O", "1a", 0.3839, 0.115, 0.7314], ["O", "1a", 0.4334, 0.2935, 0.167], ["O", "1a", 0.4358, 0.317, 0.8661], ["O", "1a", 0.444, 0.5764, 0.6881], ["O", "1a", 0.4909, 0.6995, 0.9204], ["O", "1a", 0.4988, 0.9414, 0.2532], ["O", "1a", 0.5123, 0.3468, 0.4012], ["O", "1a", 0.762, 0.8254, 0.8521], ["O", "1a", 0.7977, 0.2028, 0.0253], ["O", "1a", 0.8138, 0.4465, 0.3531], ["O", "1a", 0.84, 0.0333, 0.5748], ["O", "1a", 0.864, 0.8384, 0.3975], ["O", "1a", 0.8536, 0.8617, 0.0954]], "relaxed_in": "r²SCAN+rVV10", "starting_structure": "a measured one from the Crystallography Open Database"}, "values": {"refractive_index_at_long_wavelengths": 1.54, "electronic_permittivity": 2.38, "refractive_index_at_589_nm": 1.55, "refractive_index_at_589_nm_by_polarisation": {"at 34° from c": 1.53, "at 38° from a": 1.55, "nearly perpendicular to the ac plane": 1.58}, "birefringence_at_long_wavelengths": 0.039, "birefringence_at_589_nm": 0.045, "abbe_number": 65, "onset_of_direct_absorption_at_1_per_μm_eV": 4.94, "onset_above_band_gap_eV": 0.96, "onset_of_direct_absorption_at_10_per_μm_eV": 4.99, "direct_absorption_at_589_nm_per_μm": 0, "efficiency_of_an_ideal_solar_cell_0.5_μm_thick_by_direct_absorption_percent": 0.0}, "ground_state": {"method": "r²SCAN+rVV10", "program": "dft", "energy_above_hull_meV_per_atom": 178, "magnetic_order": "ferromagnetic", "kind_of_order_is_decided_in_this_method": false}, "notes_on_the_results": {"notes": ["Every transition is moved up by 2.09 eV, which makes the least direct gap 4.45 eV, as in HSE06. The band gap in HSE06 is 3.98 eV, and without a phonon or the flip of a spin nothing is absorbed between the two.", "The transition across r²SCAN+rVV10's least direct gap, at the zone-boundary point k = (0.5, 0, −0.5), is forbidden or nearly so: its Kane energy 2|p|²/m is under 0.01 eV. No transition at that point up to 3.0 eV higher has a mean Kane energy of 1 eV.", "Direct absorption that is under 1 per μm, but can still matter in a thick piece, begins at the least direct gap of 4.45 eV.", "Some polarisation reaches 1 per μm at 4.92 eV, and each has done so by 6.97 eV. But they don't all reach it at once until 7.12 eV.", "Up to 11 eV, the mean ε₂, smoothed by 0.1 eV, has peaks of 0.50 at 5.3 eV and 0.36 at 6.1 eV.", "The remaining notes are on the crystal's structure and ground state.", "Its volume ends 7% smaller than in the measured structure from which it began. The calculation leaves out thermal and zero-point expansion.", "The magnetic order is undecided, since the lowest states are too close to rank with confidence. The spins lie 7.6 Å or more apart and hardly couple, so they would be paramagnetic at all but the lowest temperatures.", "The gap depends on the order: in r²SCAN+rVV10 and on the same k-points, another state, with opposed spins and no net moment, has a gap that is 0.07 eV wider."]}, "run_times": {"this_property": ["HSE06 single point with band energies (65 atoms, 18 k-points, bands at 6 k-points, spin-polarised): 72 s on 32 vCPUs (AMD EPYC).", "r²SCAN+rVV10 single point with independent-particle optics (65 atoms, 80 k-points, 40-point k-mesh for the optics, 245 bands, k·p interpolation between the k-points, spin-polarised): 4.3 min on 16 vCPUs (AMD EPYC).", "r²SCAN+rVV10 single point with independent-particle optics (65 atoms, 80 k-points, 1 k-point for the optics, 81 empty bands, spin-polarised): 3.6 min on 16 vCPUs (AMD EPYC).", "Together these used 2.8 vCPU-hours."]}}